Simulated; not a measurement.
{"material": "amorphous Sc₀.₉Ga₀.₁O₁.₅ on GaN", "family": "amorphous insulators on GaN and silicon carbide", "design": {"channel": "GaN", "host": "Sc", "guest": "Ga", "share": 0.1, "nitrogen": 0}, "what": "one periodic stack of amorphous Sc₀.₉Ga₀.₁O₁.₅ and GaN(0001), with two interfaces", "formula": "Ga125Sc41H18N120O78", "method": "Quenched from the melt with the learned potential PET-MAD, and partly relaxed in r²SCAN with the channel's inner planes held. The barriers use this stack's line-up, HSE06 edges for the channel, and dielectric-dependent PBE0 edges for the vibrating glass. The channel is two mirrored halves, whose backs are capped with hydrogen and face each other across a gap.", "check_against_measurements": {"summary": "Barriers for holes were compared with 18 photoemission values from three groups, mostly of simple oxides on GaN. A change of insulator within one group's values was 0.63 eV off, against 1.03 eV for predicting no change, but among the metal oxides alone it was hardly better than predicting no change. Barriers for electrons failed the same check (1.6 eV off, no better than no change), and oxynitrides, the interface's own dipole and the other properties are unchecked.", "properties": {"barrier for holes": {"bar": "missed, with an error in a change of 0.63 eV, where 0.5 was allowed and predicting no change gives 1.03", "least_change_taken_as_resolved": "0.65 eV"}}, "failed": {"barrier for electrons": "an error in a change of 1.63 eV, against a bar of 0.50 and 1.60 for predicting no change"}}, "known_limit": "Against 12 measured cases on GaN and SiC, ten of this method's conduction edges were within about 0.8 eV, as often high as low. MgO's was about 3 eV too low, and that of an oxide of Al and Ti 1.5 eV too high. So a change in the barrier for electrons between insulators was no better than predicting none.", "caveats": ["By our own rule, a cell is partly crystallised if its cations' strongest Bragg peak is over half a perfect crystal's. Glassy ones have 0.15 to 0.4 of it, and some lie between.", "The hybrid's gaps of these glasses can miss those of real films by about 2 eV either way. Silica's is 9.9 eV against a measured 8.9 (Afanas'ev and Stesmans, 2000), and MgO's barriers on GaN are 2.3 eV for holes and 0.1 for electrons, against a measured 1.2 and 2.8 (Supardan and colleagues, 2019)."], "quench_ps": 13.8, "partly_crystallised": false, "strongest_bragg_peak_of_the_cations": 0.261, "barriers_ev": {"electrons": 1.399, "holes": 1.356}, "r2scan_gap_at_one_k_point_ev": 2.187, "largest_force_left_ev_angstrom": 0.057, "structure_from_learned_potential": {"lattice_angstrom": [[9.567, 5.524, 0.0], [-9.567, 5.524, 0.0], [0.0, 0.0, 46.676]], "sites_fractional": [["Ga", 0.0009, 0.5039, 0.6008], ["Ga", 0.1667, 0.8368, 0.6013], ["Ga", 0.0019, 0.0049, 0.6013], ["Ga", 0.1674, 0.3376, 0.6015], ["Ga", 0.3336, 0.6711, 0.602], ["Ga", 0.3341, 0.1713, 0.6013], ["Ga", 0.5001, 0.5052, 0.6026], ["Ga", 0.6647, 0.8361, 0.6009], ["Ga", 0.5, 0.0043, 0.6002], ["Ga", 0.6657, 0.3361, 0.6013], ["Ga", 0.8322, 0.6702, 0.5997], ["Ga", 0.8367, 0.1721, 0.6014], ["N", 0.1668, 0.6702, 0.5873], ["N", 0.3331, 0.0045, 0.5872], ["N", 0.1674, 0.1698, 0.5875], ["N", 0.3334, 0.5043, 0.588], ["N", 0.5002, 0.8374, 0.5873], ["N", 0.4999, 0.3369, 0.5876], ["N", 0.6652, 0.67, 0.587], ["N", 0.8339, 0.0034, 0.5879], ["N", 0.6685, 0.1708, 0.5874], ["N", 0.8328, 0.5026, 0.5875], ["N", 0.0008, 0.8376, 0.5873], ["N", 0.0014, 0.338, 0.5871], ["Ga", 0.167, 0.6671, 0.5457], ["Ga", 0.3332, 0.0007, 0.5456], ["Ga", 0.167, 0.1672, 0.5457], ["Ga", 0.3337, 0.5009, 0.5461], ["Ga", 0.5, 0.8337, 0.5456], ["Ga", 0.5001, 0.3339, 0.5458], ["Ga", 0.6659, 0.6667, 0.5455], ["Ga", 0.8335, 0.0004, 0.5458], ["Ga", 0.6674, 0.1674, 0.5457], ["Ga", 0.8333, 0.5, 0.5455], ["Ga", 0.0005, 0.8342, 0.5456], ["Ga", 0.0004, 0.3339, 0.5456], ["N", 0.0, 0.5, 0.5318], ["N", 0.1667, 0.8333, 0.5318], ["N", 0.0, 0.0, 0.5318], ["N", 0.1667, 0.3333, 0.5318], ["N", 0.3333, 0.6667, 0.5318], ["N", 0.3333, 0.1667, 0.5318], ["N", 0.5, 0.5, 0.5318], ["N", 0.6667, 0.8333, 0.5318], ["N", 0.5, 0.0, 0.5318], ["N", 0.6667, 0.3333, 0.5318], ["N", 0.8333, 0.6667, 0.5318], ["N", 0.8333, 0.1667, 0.5318], ["Ga", 0.0, 0.5, 0.4898], ["Ga", 0.1667, 0.8333, 0.4898], ["Ga", 0.0, 0.0, 0.4898], ["Ga", 0.1667, 0.3333, 0.4898], ["Ga", 0.3333, 0.6667, 0.4898], ["Ga", 0.3333, 0.1667, 0.4898], ["Ga", 0.5, 0.5, 0.4898], ["Ga", 0.6667, 0.8333, 0.4898], ["Ga", 0.5, 0.0, 0.4898], ["Ga", 0.6667, 0.3333, 0.4898], ["Ga", 0.8333, 0.6667, 0.4898], ["Ga", 0.8333, 0.1667, 0.4898], ["N", 0.1667, 0.6667, 0.4761], ["N", 0.3333, 1.0, 0.4761], ["N", 0.1667, 0.1667, 0.4761], ["N", 0.3333, 0.5, 0.4761], ["N", 0.5, 0.8333, 0.4761], ["N", 0.5, 0.3333, 0.4761], ["N", 0.6667, 0.6667, 0.4761], ["N", 0.8333, 1.0, 0.4761], ["N", 0.6667, 0.1667, 0.4761], ["N", 0.8333, 0.5, 0.4761], ["N", 0.0, 0.8333, 0.4761], ["N", 1.0, 0.3333, 0.4761], ["Ga", 0.1667, 0.6667, 0.4342], ["Ga", 0.3333, 1.0, 0.4342], ["Ga", 0.1667, 0.1667, 0.4342], ["Ga", 0.3333, 0.5, 0.4342], ["Ga", 0.5, 0.8333, 0.4342], ["Ga", 0.5, 0.3333, 0.4342], ["Ga", 0.6667, 0.6667, 0.4342], ["Ga", 0.8333, 1.0, 0.4342], ["Ga", 0.6667, 0.1667, 0.4342], ["Ga", 0.8333, 0.5, 0.4342], ["Ga", 0.0, 0.8333, 0.4342], ["Ga", 1.0, 0.3333, 0.4342], ["N", 0.0, 0.5, 0.4205], ["N", 0.1667, 0.8333, 0.4205], ["N", 0.0, 0.0, 0.4205], ["N", 0.1667, 0.3333, 0.4205], ["N", 0.3333, 0.6667, 0.4205], ["N", 0.3333, 0.1667, 0.4205], ["N", 0.5, 0.5, 0.4205], ["N", 0.6667, 0.8333, 0.4205], ["N", 0.5, 0.0, 0.4205], ["N", 0.6667, 0.3333, 0.4205], ["N", 0.8333, 0.6667, 0.4205], ["N", 0.8333, 0.1667, 0.4205], ["Ga", 0.0, 0.5, 0.3785], ["Ga", 0.1667, 0.8333, 0.3785], ["Ga", 0.0, 0.0, 0.3785], ["Ga", 0.1667, 0.3333, 0.3785], ["Ga", 0.3333, 0.6667, 0.3785], ["Ga", 0.3333, 0.1667, 0.3785], ["Ga", 0.5, 0.5, 0.3785], ["Ga", 0.6667, 0.8333, 0.3785], ["Ga", 0.5, 0.0, 0.3785], ["Ga", 0.6667, 0.3333, 0.3785], ["Ga", 0.8333, 0.6667, 0.3785], ["Ga", 0.8333, 0.1667, 0.3785], ["N", 0.1667, 0.6667, 0.3648], ["N", 0.3333, 1.0, 0.3648], ["N", 0.1667, 0.1667, 0.3648], ["N", 0.3333, 0.5, 0.3648], ["N", 0.5, 0.8333, 0.3648], ["N", 0.5, 0.3333, 0.3648], ["N", 0.6667, 0.6667, 0.3648], ["N", 0.8333, 1.0, 0.3648], ["N", 0.6667, 0.1667, 0.3648], ["N", 0.8333, 0.5, 0.3648], ["N", 0.0, 0.8333, 0.3648], ["N", 1.0, 0.3333, 0.3648], ["H", 0.3333, 1.0, 0.343], ["H", 0.1667, 0.1667, 0.343], ["H", 0.3333, 0.5, 0.343], ["H", 0.5, 0.8333, 0.343], ["H", 0.6667, 0.6667, 0.343], ["H", 0.6667, 0.1667, 0.343], ["H", 0.8333, 0.5, 0.343], ["H", 0.0, 0.8333, 0.343], ["H", 1.0, 0.3333, 0.343], ["Ga", 0.0049, 0.5002, 0.9991], ["Ga", 0.1725, 0.836, 0.9994], ["Ga", 0.0061, 0.0016, 0.9988], ["Ga", 0.1667, 0.3309, 0.003], ["Ga", 0.3359, 0.6637, 0.0008], ["Ga", 0.334, 0.1658, 0.9999], ["Ga", 0.5078, 0.5006, 0.9997], ["Ga", 0.6772, 0.8337, 0.0009], ["Ga", 0.5023, 1.0, 0.999], ["Ga", 0.6709, 0.3314, 0.9991], ["Ga", 0.8398, 0.67, 0.0024], ["Ga", 0.8359, 0.165, 0.9989], ["N", 0.1708, 0.6679, 0.0135], ["N", 0.338, 0.0014, 0.0132], ["N", 0.1699, 0.1653, 0.0146], ["N", 0.3394, 0.4989, 0.0139], ["N", 0.5057, 0.8334, 0.0124], ["N", 0.5032, 0.3314, 0.0131], ["N", 0.6704, 0.6663, 0.0148], ["N", 0.8396, 0.0013, 0.0137], ["N", 0.6683, 0.1642, 0.0132], ["N", 0.8367, 0.4984, 0.013], ["N", 0.0081, 0.8379, 0.0142], ["N", 0.9983, 0.3328, 0.0141], ["Ga", 0.1668, 0.6669, 0.0554], ["Ga", 0.334, 0.0001, 0.0553], ["Ga", 0.1669, 0.1657, 0.056], ["Ga", 0.3349, 0.5003, 0.0558], ["Ga", 0.5011, 0.8338, 0.0552], ["Ga", 0.5005, 0.333, 0.0552], ["Ga", 0.6668, 0.6665, 0.0562], ["Ga", 0.8349, 0.0008, 0.0554], ["Ga", 0.6668, 0.1661, 0.0551], ["Ga", 0.8337, 0.4989, 0.0553], ["Ga", 0.0018, 0.835, 0.0557], ["Ga", 0.9988, 0.3331, 0.0557], ["N", 0.0, 0.5, 0.0694], ["N", 0.1667, 0.8333, 0.0694], ["N", 0.0, 0.0, 0.0694], ["N", 0.1667, 0.3333, 0.0694], ["N", 0.3333, 0.6667, 0.0694], ["N", 0.3333, 0.1667, 0.0694], ["N", 0.5, 0.5, 0.0694], ["N", 0.6667, 0.8333, 0.0694], ["N", 0.5, 0.0, 0.0694], ["N", 0.6667, 0.3333, 0.0694], ["N", 0.8333, 0.6667, 0.0694], ["N", 0.8333, 0.1667, 0.0694], ["Ga", 0.0, 0.5, 0.1113], ["Ga", 0.1667, 0.8333, 0.1113], ["Ga", 0.0, 0.0, 0.1113], ["Ga", 0.1667, 0.3333, 0.1113], ["Ga", 0.3333, 0.6667, 0.1113], ["Ga", 0.3333, 0.1667, 0.1113], ["Ga", 0.5, 0.5, 0.1113], ["Ga", 0.6667, 0.8333, 0.1113], ["Ga", 0.5, 0.0, 0.1113], ["Ga", 0.6667, 0.3333, 0.1113], ["Ga", 0.8333, 0.6667, 0.1113], ["Ga", 0.8333, 0.1667, 0.1113], ["N", 0.1667, 0.6667, 0.125], ["N", 0.3333, 1.0, 0.125], ["N", 0.1667, 0.1667, 0.125], ["N", 0.3333, 0.5, 0.125], ["N", 0.5, 0.8333, 0.125], ["N", 0.5, 0.3333, 0.125], ["N", 0.6667, 0.6667, 0.125], ["N", 0.8333, 1.0, 0.125], ["N", 0.6667, 0.1667, 0.125], ["N", 0.8333, 0.5, 0.125], ["N", 0.0, 0.8333, 0.125], ["N", 1.0, 0.3333, 0.125], ["Ga", 0.1667, 0.6667, 0.1669], ["Ga", 0.3333, 1.0, 0.1669], ["Ga", 0.1667, 0.1667, 0.1669], ["Ga", 0.3333, 0.5, 0.1669], ["Ga", 0.5, 0.8333, 0.1669], ["Ga", 0.5, 0.3333, 0.1669], ["Ga", 0.6667, 0.6667, 0.1669], ["Ga", 0.8333, 1.0, 0.1669], ["Ga", 0.6667, 0.1667, 0.1669], ["Ga", 0.8333, 0.5, 0.1669], ["Ga", 0.0, 0.8333, 0.1669], ["Ga", 1.0, 0.3333, 0.1669], ["N", 0.0, 0.5, 0.1806], ["N", 0.1667, 0.8333, 0.1806], ["N", 0.0, 0.0, 0.1806], ["N", 0.1667, 0.3333, 0.1806], ["N", 0.3333, 0.6667, 0.1806], ["N", 0.3333, 0.1667, 0.1806], ["N", 0.5, 0.5, 0.1806], ["N", 0.6667, 0.8333, 0.1806], ["N", 0.5, 0.0, 0.1806], ["N", 0.6667, 0.3333, 0.1806], ["N", 0.8333, 0.6667, 0.1806], ["N", 0.8333, 0.1667, 0.1806], ["Ga", 0.0, 0.5, 0.2226], ["Ga", 0.1667, 0.8333, 0.2226], ["Ga", 0.0, 0.0, 0.2226], ["Ga", 0.1667, 0.3333, 0.2226], ["Ga", 0.3333, 0.6667, 0.2226], ["Ga", 0.3333, 0.1667, 0.2226], ["Ga", 0.5, 0.5, 0.2226], ["Ga", 0.6667, 0.8333, 0.2226], ["Ga", 0.5, 0.0, 0.2226], ["Ga", 0.6667, 0.3333, 0.2226], ["Ga", 0.8333, 0.6667, 0.2226], ["Ga", 0.8333, 0.1667, 0.2226], ["N", 0.1667, 0.6667, 0.2363], ["N", 0.3333, 1.0, 0.2363], ["N", 0.1667, 0.1667, 0.2363], ["N", 0.3333, 0.5, 0.2363], ["N", 0.5, 0.8333, 0.2363], ["N", 0.5, 0.3333, 0.2363], ["N", 0.6667, 0.6667, 0.2363], ["N", 0.8333, 1.0, 0.2363], ["N", 0.6667, 0.1667, 0.2363], ["N", 0.8333, 0.5, 0.2363], ["N", 0.0, 0.8333, 0.2363], ["N", 1.0, 0.3333, 0.2363], ["H", 0.3333, 1.0, 0.2581], ["H", 0.1667, 0.1667, 0.2581], ["H", 0.3333, 0.5, 0.2581], ["H", 0.5, 0.8333, 0.2581], ["H", 0.6667, 0.6667, 0.2581], ["H", 0.6667, 0.1667, 0.2581], ["H", 0.8333, 0.5, 0.2581], ["H", 0.0, 0.8333, 0.2581], ["H", 1.0, 0.3333, 0.2581], ["O", 0.3493, 0.3156, 0.6951], ["O", 0.824, 0.343, 0.6866], ["O", 0.4751, 0.6545, 0.7007], ["Sc", 0.5818, 0.121, 0.8272], ["O", 0.9994, 0.669, 0.6884], ["Sc", 0.3611, 0.485, 0.821], ["O", 0.1481, 0.3254, 0.9644], ["O", 0.6655, 0.34, 0.6415], ["O", 0.1796, 0.8429, 0.9594], ["O", 0.2424, 0.7882, 0.8455], ["Sc", 0.4984, 0.8085, 0.6685], ["O", 0.1184, 0.7708, 0.9035], ["O", 0.0151, 0.0273, 0.9595], ["O", 0.6016, 0.2764, 0.7971], ["O", 0.668, 0.8323, 0.6412], ["Sc", 0.6476, 0.6453, 0.7057], ["O", 0.1329, 0.8685, 0.7952], ["O", 0.3308, 0.1718, 0.6421], ["O", 0.5028, 0.0184, 0.6399], ["O", 0.8939, 0.8947, 0.8988], ["O", 0.4157, 0.6613, 0.7974], ["O", 0.426, 0.9539, 0.8027], ["O", 0.4597, 0.8437, 0.7486], ["Sc", 0.3013, 0.8594, 0.768], ["O", 0.4894, 0.9802, 0.9581], ["O", 0.8152, 0.2979, 0.9022], ["O", 0.9929, 0.9975, 0.6419], ["Sc", 0.5024, 0.3155, 0.94], ["Sc", 0.677, 0.1608, 0.6624], ["Sc", 0.0441, 0.0679, 0.8766], ["Sc", 0.4201, 0.2366, 0.8727], ["Sc", 0.007, 0.3434, 0.6666], ["O", 0.1817, 0.8451, 0.6406], ["Sc", 0.261, 0.44, 0.705], ["O", 0.1396, 0.6608, 0.7649], ["Ga", 0.208, 0.9279, 0.8314], ["O", 0.3396, 0.6925, 0.641], ["O", 0.5524, 0.5014, 0.9608], ["Sc", 0.4492, 0.6647, 0.7529], ["Sc", 0.5136, 0.8144, 0.943], ["O", 0.0809, 0.2507, 0.6939], ["Sc", 0.7432, 0.425, 0.8886], ["O", 0.2997, 0.4038, 0.9199], ["O", 0.9847, 0.8275, 0.7479], ["Sc", 0.3304, 0.1528, 0.7212], ["Sc", 0.1761, 0.1979, 0.9364], ["Sc", 0.6759, 0.1589, 0.9332], ["Sc", 0.4149, 0.7975, 0.826], ["Sc", 0.6961, 0.3415, 0.7163], ["O", 0.3447, 0.6526, 0.9607], ["Sc", 0.1874, 0.4852, 0.9405], ["O", 0.8315, 0.6085, 0.913], ["O", 0.2683, 0.4897, 0.7464], ["O", 0.5706, 0.9496, 0.8488], ["Ga", 0.4146, 0.2336, 0.7959], ["O", 0.2325, 0.1325, 0.8972], ["O", 0.386, 0.386, 0.8557], ["Ga", 0.6451, 0.5242, 0.7733], ["O", 0.3881, 0.8217, 0.9076], ["O", 0.8279, 0.8116, 0.6923], ["O", 0.8411, 0.1902, 0.6408], ["Ga", 0.9774, 0.3014, 0.8898], ["O", 0.0005, 0.0599, 0.8028], ["O", 0.6703, 0.9822, 0.9149], ["Sc", 0.8426, 0.5246, 0.6627], ["O", 0.0318, 0.5234, 0.9593], ["O", 0.5662, 0.6968, 0.9105], ["O", 0.0015, 0.5135, 0.6409], ["Sc", 0.9714, 0.2122, 0.813], ["Sc", 0.5632, 0.849, 0.8835], ["Sc", 0.7695, 0.4583, 0.8234], ["O", 0.961, 0.2844, 0.7705], ["O", 0.1813, 0.0228, 0.6932], ["Sc", 0.1746, 0.6803, 0.666], ["O", 0.0692, 0.9199, 0.8547], ["Sc", 0.5134, 0.0004, 0.7203], ["O", 0.631, 0.9959, 0.6883], ["O", 0.9899, 0.2082, 0.858], ["O", 0.3546, 0.123, 0.8317], ["Sc", 0.951, 0.7562, 0.8808], ["O", 0.4723, 0.4257, 0.794], ["O", 0.9201, 0.477, 0.7974], ["O", 0.6584, 0.3052, 0.9591], ["O", 0.6672, 0.4845, 0.6913], ["O", 0.8625, 0.5665, 0.8591], ["O", 0.3466, 0.8504, 0.6865], ["Sc", 0.3326, 0.9979, 0.6626], ["O", 0.165, 0.4011, 0.8113], ["Sc", 0.4289, 0.5116, 0.8902], ["O", 0.8613, 0.6935, 0.9637], ["Sc", 0.7809, 0.2827, 0.7749], ["O", 0.6235, 0.2958, 0.8552], ["Sc", 0.9604, 0.6582, 0.7747], ["O", 0.1157, 0.4887, 0.8981], ["O", 0.6901, 0.8242, 0.9603], ["Sc", 0.3265, 0.9607, 0.9292], ["Sc", 0.0058, 0.6739, 0.9413], ["O", 0.0061, 0.175, 0.9126], ["O", 0.7806, 0.6165, 0.8007], ["O", 0.1445, 0.3141, 0.6403], ["O", 0.81, 0.138, 0.9599], ["Ga", 0.8306, 0.8391, 0.6532], ["Sc", 0.4982, 0.3512, 0.663], ["O", 0.3267, 0.1686, 0.9592], ["Sc", 0.083, 0.9997, 0.7752], ["O", 0.5029, 0.1763, 0.6946], ["Sc", 0.1539, 0.1693, 0.6657], ["O", 0.1564, 0.5165, 0.6869], ["O", 0.7601, 0.4714, 0.7516], ["Sc", 0.0134, 0.8343, 0.706], ["O", 0.5538, 0.4178, 0.901], ["O", 0.4996, 0.4958, 0.6413], ["O", 0.4885, 0.1479, 0.913], ["O", 0.3983, 0.6554, 0.8613], ["O", 0.3345, 0.9897, 0.7373], ["O", 0.8328, 0.6803, 0.6395], ["Sc", 0.1197, 0.4718, 0.775], ["O", 0.2838, 0.1639, 0.7665], ["Sc", 0.7006, 0.6555, 0.9371], ["Sc", 0.2242, 0.6871, 0.8821], ["Sc", 0.8545, 0.0051, 0.935], ["O", 0.6144, 0.6324, 0.748], ["O", 0.6599, 0.1799, 0.7411], ["O", 0.7703, 0.1846, 0.8129]]}, "structure_after_r2scan": {"lattice_angstrom": [[9.567, 5.524, 0.0], [-9.567, 5.524, 0.0], [0.0, 0.0, 46.676]], "sites_fractional": [["Ga", 0.9991, 0.5012, 0.6008], ["Ga", 0.1648, 0.8337, 0.601], ["Ga", 0.9991, 0.0013, 0.6013], ["Ga", 0.1652, 0.3347, 0.6015], ["Ga", 0.3317, 0.6679, 0.6019], ["Ga", 0.3316, 0.1682, 0.6011], ["Ga", 0.498, 0.5021, 0.6024], ["Ga", 0.6629, 0.8332, 0.6009], ["Ga", 0.498, 0.0015, 0.6001], ["Ga", 0.6636, 0.3332, 0.6012], ["Ga", 0.8304, 0.6673, 0.5997], ["Ga", 0.8347, 0.1693, 0.6011], ["N", 0.1652, 0.6675, 0.5873], ["N", 0.3312, 0.0017, 0.5872], ["N", 0.1649, 0.1668, 0.5876], ["N", 0.3315, 0.5013, 0.5879], ["N", 0.4985, 0.8347, 0.5874], ["N", 0.4979, 0.334, 0.5876], ["N", 0.6637, 0.6675, 0.5871], ["N", 0.8319, 0.0006, 0.5878], ["N", 0.6667, 0.1683, 0.5873], ["N", 0.8311, 0.5001, 0.5876], ["N", 0.9989, 0.8348, 0.5873], ["N", 0.9996, 0.3356, 0.5871], ["Ga", 0.1668, 0.6668, 0.5457], ["Ga", 0.333, 0.0004, 0.5455], ["Ga", 0.1665, 0.1668, 0.5458], ["Ga", 0.3332, 0.5002, 0.5461], ["Ga", 0.4998, 0.8333, 0.5456], ["Ga", 0.4997, 0.3336, 0.5459], ["Ga", 0.6657, 0.6664, 0.5456], ["Ga", 0.8331, 0.0001, 0.5458], ["Ga", 0.667, 0.1671, 0.5456], ["Ga", 0.8331, 0.4997, 0.5456], ["Ga", 0.0002, 0.8339, 0.5456], ["Ga", 0.0002, 0.3338, 0.5456], ["N", 0.0, 0.5, 0.5318], ["N", 0.1667, 0.8333, 0.5318], ["N", 0.0, 0.0, 0.5318], ["N", 0.1667, 0.3333, 0.5318], ["N", 0.3333, 0.6667, 0.5318], ["N", 0.3333, 0.1667, 0.5318], ["N", 0.5, 0.5, 0.5318], ["N", 0.6667, 0.8333, 0.5318], ["N", 0.5, 0.0, 0.5318], ["N", 0.6667, 0.3333, 0.5318], ["N", 0.8333, 0.6667, 0.5318], ["N", 0.8333, 0.1667, 0.5318], ["Ga", 0.0, 0.5, 0.4898], ["Ga", 0.1667, 0.8333, 0.4898], ["Ga", 0.0, 0.0, 0.4898], ["Ga", 0.1667, 0.3333, 0.4898], ["Ga", 0.3333, 0.6667, 0.4898], ["Ga", 0.3333, 0.1667, 0.4898], ["Ga", 0.5, 0.5, 0.4898], ["Ga", 0.6667, 0.8333, 0.4898], ["Ga", 0.5, 0.0, 0.4898], ["Ga", 0.6667, 0.3333, 0.4898], ["Ga", 0.8333, 0.6667, 0.4898], ["Ga", 0.8333, 0.1667, 0.4898], ["N", 0.1667, 0.6667, 0.4761], ["N", 0.3333, 1.0, 0.4761], ["N", 0.1667, 0.1667, 0.4761], ["N", 0.3333, 0.5, 0.4761], ["N", 0.5, 0.8333, 0.4761], ["N", 0.5, 0.3333, 0.4761], ["N", 0.6667, 0.6667, 0.4761], ["N", 0.8333, 1.0, 0.4761], ["N", 0.6667, 0.1667, 0.4761], ["N", 0.8333, 0.5, 0.4761], ["N", 0.0, 0.8333, 0.4761], ["N", 1.0, 0.3333, 0.4761], ["Ga", 0.1667, 0.6667, 0.4342], ["Ga", 0.3333, 1.0, 0.4342], ["Ga", 0.1667, 0.1667, 0.4342], ["Ga", 0.3333, 0.5, 0.4342], ["Ga", 0.5, 0.8333, 0.4342], ["Ga", 0.5, 0.3333, 0.4342], ["Ga", 0.6667, 0.6667, 0.4342], ["Ga", 0.8333, 1.0, 0.4342], ["Ga", 0.6667, 0.1667, 0.4342], ["Ga", 0.8333, 0.5, 0.4342], ["Ga", 0.0, 0.8333, 0.4342], ["Ga", 1.0, 0.3333, 0.4342], ["N", 0.0, 0.5, 0.4205], ["N", 0.1667, 0.8333, 0.4205], ["N", 0.0, 0.0, 0.4205], ["N", 0.1667, 0.3333, 0.4205], ["N", 0.3333, 0.6667, 0.4205], ["N", 0.3333, 0.1667, 0.4205], ["N", 0.5, 0.5, 0.4205], ["N", 0.6667, 0.8333, 0.4205], ["N", 0.5, 0.0, 0.4205], ["N", 0.6667, 0.3333, 0.4205], ["N", 0.8333, 0.6667, 0.4205], ["N", 0.8333, 0.1667, 0.4205], ["Ga", 0.0, 0.5, 0.3785], ["Ga", 0.1667, 0.8333, 0.3785], ["Ga", 0.0, 0.0, 0.3785], ["Ga", 0.1667, 0.3333, 0.3785], ["Ga", 0.3333, 0.6667, 0.3785], ["Ga", 0.3333, 0.1667, 0.3785], ["Ga", 0.5, 0.5, 0.3785], ["Ga", 0.6667, 0.8333, 0.3785], ["Ga", 0.5, 0.0, 0.3785], ["Ga", 0.6667, 0.3333, 0.3785], ["Ga", 0.8333, 0.6667, 0.3785], ["Ga", 0.8333, 0.1667, 0.3785], ["N", 0.1667, 0.6667, 0.3648], ["N", 0.3333, 1.0, 0.3648], ["N", 0.1667, 0.1667, 0.3648], ["N", 0.3333, 0.5, 0.3648], ["N", 0.5, 0.8333, 0.3648], ["N", 0.5, 0.3333, 0.3648], ["N", 0.6667, 0.6667, 0.3648], ["N", 0.8333, 1.0, 0.3648], ["N", 0.6667, 0.1667, 0.3648], ["N", 0.8333, 0.5, 0.3648], ["N", 0.0, 0.8333, 0.3648], ["N", 1.0, 0.3333, 0.3648], ["H", 0.3333, 1.0, 0.343], ["H", 0.1667, 0.1667, 0.343], ["H", 0.3333, 0.5, 0.343], ["H", 0.5, 0.8333, 0.343], ["H", 0.6667, 0.6667, 0.343], ["H", 0.6667, 0.1667, 0.343], ["H", 0.8333, 0.5, 0.343], ["H", 0.0, 0.8333, 0.343], ["H", 1.0, 0.3333, 0.343], ["Ga", 0.0024, 0.4998, 0.9993], ["Ga", 0.17, 0.835, 0.9996], ["Ga", 0.0034, 0.0009, 0.9987], ["Ga", 0.1642, 0.3301, 0.003], ["Ga", 0.3332, 0.6624, 0.0009], ["Ga", 0.3312, 0.165, 1.0], ["Ga", 0.5053, 0.4993, 0.9997], ["Ga", 0.6745, 0.8326, 0.0009], ["Ga", 0.4999, 0.9992, 0.999], ["Ga", 0.668, 0.3302, 0.999], ["Ga", 0.8373, 0.6695, 0.0024], ["Ga", 0.8332, 0.164, 0.9988], ["N", 0.169, 0.6672, 0.0138], ["N", 0.3359, 0.0008, 0.0132], ["N", 0.1675, 0.1647, 0.0145], ["N", 0.3371, 0.4978, 0.0139], ["N", 0.5033, 0.8325, 0.0124], ["N", 0.501, 0.3305, 0.0132], ["N", 0.668, 0.6653, 0.0147], ["N", 0.8373, 0.0003, 0.0137], ["N", 0.6662, 0.1636, 0.0132], ["N", 0.8341, 0.4977, 0.013], ["N", 0.0058, 0.8374, 0.0142], ["N", 0.996, 0.3321, 0.0141], ["Ga", 0.1666, 0.6668, 0.0555], ["Ga", 0.3338, 0.0002, 0.0553], ["Ga", 0.1665, 0.1656, 0.0559], ["Ga", 0.3345, 0.4999, 0.0557], ["Ga", 0.5007, 0.8337, 0.0552], ["Ga", 0.5002, 0.3328, 0.0552], ["Ga", 0.6664, 0.6664, 0.0561], ["Ga", 0.8346, 0.0006, 0.0554], ["Ga", 0.6667, 0.1663, 0.0551], ["Ga", 0.8333, 0.499, 0.0553], ["Ga", 0.0015, 0.835, 0.0557], ["Ga", 0.9984, 0.3331, 0.0557], ["N", 0.0, 0.5, 0.0694], ["N", 0.1667, 0.8333, 0.0694], ["N", 0.0, 0.0, 0.0694], ["N", 0.1667, 0.3333, 0.0694], ["N", 0.3333, 0.6667, 0.0694], ["N", 0.3333, 0.1667, 0.0694], ["N", 0.5, 0.5, 0.0694], ["N", 0.6667, 0.8333, 0.0694], ["N", 0.5, 0.0, 0.0694], ["N", 0.6667, 0.3333, 0.0694], ["N", 0.8333, 0.6667, 0.0694], ["N", 0.8333, 0.1667, 0.0694], ["Ga", 0.0, 0.5, 0.1113], ["Ga", 0.1667, 0.8333, 0.1113], ["Ga", 0.0, 0.0, 0.1113], ["Ga", 0.1667, 0.3333, 0.1113], ["Ga", 0.3333, 0.6667, 0.1113], ["Ga", 0.3333, 0.1667, 0.1113], ["Ga", 0.5, 0.5, 0.1113], ["Ga", 0.6667, 0.8333, 0.1113], ["Ga", 0.5, 0.0, 0.1113], ["Ga", 0.6667, 0.3333, 0.1113], ["Ga", 0.8333, 0.6667, 0.1113], ["Ga", 0.8333, 0.1667, 0.1113], ["N", 0.1667, 0.6667, 0.125], ["N", 0.3333, 1.0, 0.125], ["N", 0.1667, 0.1667, 0.125], ["N", 0.3333, 0.5, 0.125], ["N", 0.5, 0.8333, 0.125], ["N", 0.5, 0.3333, 0.125], ["N", 0.6667, 0.6667, 0.125], ["N", 0.8333, 1.0, 0.125], ["N", 0.6667, 0.1667, 0.125], ["N", 0.8333, 0.5, 0.125], ["N", 0.0, 0.8333, 0.125], ["N", 1.0, 0.3333, 0.125], ["Ga", 0.1667, 0.6667, 0.1669], ["Ga", 0.3333, 1.0, 0.1669], ["Ga", 0.1667, 0.1667, 0.1669], ["Ga", 0.3333, 0.5, 0.1669], ["Ga", 0.5, 0.8333, 0.1669], ["Ga", 0.5, 0.3333, 0.1669], ["Ga", 0.6667, 0.6667, 0.1669], ["Ga", 0.8333, 1.0, 0.1669], ["Ga", 0.6667, 0.1667, 0.1669], ["Ga", 0.8333, 0.5, 0.1669], ["Ga", 0.0, 0.8333, 0.1669], ["Ga", 1.0, 0.3333, 0.1669], ["N", 0.0, 0.5, 0.1806], ["N", 0.1667, 0.8333, 0.1806], ["N", 0.0, 0.0, 0.1806], ["N", 0.1667, 0.3333, 0.1806], ["N", 0.3333, 0.6667, 0.1806], ["N", 0.3333, 0.1667, 0.1806], ["N", 0.5, 0.5, 0.1806], ["N", 0.6667, 0.8333, 0.1806], ["N", 0.5, 0.0, 0.1806], ["N", 0.6667, 0.3333, 0.1806], ["N", 0.8333, 0.6667, 0.1806], ["N", 0.8333, 0.1667, 0.1806], ["Ga", 0.0, 0.5, 0.2226], ["Ga", 0.1667, 0.8333, 0.2226], ["Ga", 0.0, 0.0, 0.2226], ["Ga", 0.1667, 0.3333, 0.2226], ["Ga", 0.3333, 0.6667, 0.2226], ["Ga", 0.3333, 0.1667, 0.2226], ["Ga", 0.5, 0.5, 0.2226], ["Ga", 0.6667, 0.8333, 0.2226], ["Ga", 0.5, 0.0, 0.2226], ["Ga", 0.6667, 0.3333, 0.2226], ["Ga", 0.8333, 0.6667, 0.2226], ["Ga", 0.8333, 0.1667, 0.2226], ["N", 0.1667, 0.6667, 0.2363], ["N", 0.3333, 1.0, 0.2363], ["N", 0.1667, 0.1667, 0.2363], ["N", 0.3333, 0.5, 0.2363], ["N", 0.5, 0.8333, 0.2363], ["N", 0.5, 0.3333, 0.2363], ["N", 0.6667, 0.6667, 0.2363], ["N", 0.8333, 1.0, 0.2363], ["N", 0.6667, 0.1667, 0.2363], ["N", 0.8333, 0.5, 0.2363], ["N", 0.0, 0.8333, 0.2363], ["N", 1.0, 0.3333, 0.2363], ["H", 0.3333, 1.0, 0.2581], ["H", 0.1667, 0.1667, 0.2581], ["H", 0.3333, 0.5, 0.2581], ["H", 0.5, 0.8333, 0.2581], ["H", 0.6667, 0.6667, 0.2581], ["H", 0.6667, 0.1667, 0.2581], ["H", 0.8333, 0.5, 0.2581], ["H", 0.0, 0.8333, 0.2581], ["H", 1.0, 0.3333, 0.2581], ["O", 0.3457, 0.3107, 0.6953], ["O", 0.8175, 0.336, 0.6865], ["O", 0.4704, 0.6479, 0.7002], ["Sc", 0.5732, 0.1162, 0.8277], ["O", 0.9959, 0.6646, 0.6882], ["Sc", 0.3507, 0.4774, 0.8202], ["O", 0.1405, 0.323, 0.9645], ["O", 0.6606, 0.3345, 0.6413], ["O", 0.1736, 0.8397, 0.9599], ["O", 0.233, 0.7869, 0.8462], ["Sc", 0.4943, 0.8021, 0.6682], ["O", 0.111, 0.7693, 0.904], ["O", 0.0086, 0.0251, 0.9595], ["O", 0.5909, 0.2712, 0.7977], ["O", 0.6646, 0.8276, 0.6412], ["Sc", 0.6416, 0.6375, 0.7058], ["O", 0.122, 0.8634, 0.7962], ["O", 0.3259, 0.1666, 0.6419], ["O", 0.498, 0.0134, 0.6397], ["O", 0.8864, 0.8926, 0.8995], ["O", 0.4066, 0.6564, 0.7981], ["O", 0.4161, 0.9498, 0.8032], ["O", 0.4499, 0.8358, 0.7487], ["Sc", 0.2947, 0.8556, 0.7679], ["O", 0.4835, 0.9775, 0.9584], ["O", 0.8067, 0.2942, 0.9025], ["O", 0.988, 0.9922, 0.6418], ["Sc", 0.4942, 0.3114, 0.94], ["Sc", 0.6725, 0.1549, 0.6621], ["Sc", 0.0348, 0.066, 0.8768], ["Sc", 0.4117, 0.2355, 0.8726], ["Sc", 0.0015, 0.3374, 0.6668], ["O", 0.1783, 0.8399, 0.6403], ["Sc", 0.259, 0.4376, 0.7046], ["O", 0.1318, 0.6584, 0.7657], ["Ga", 0.1981, 0.9254, 0.8321], ["O", 0.3354, 0.6865, 0.6408], ["O", 0.5447, 0.4983, 0.9608], ["Sc", 0.4427, 0.6585, 0.7538], ["Sc", 0.5061, 0.8107, 0.943], ["O", 0.0769, 0.2456, 0.6936], ["Sc", 0.7349, 0.4223, 0.8889], ["O", 0.2908, 0.4014, 0.9199], ["O", 0.9786, 0.8212, 0.7486], ["Sc", 0.3228, 0.1454, 0.7207], ["Sc", 0.1687, 0.1958, 0.9365], ["Sc", 0.6679, 0.1546, 0.9334], ["Sc", 0.4049, 0.7934, 0.8265], ["Sc", 0.6853, 0.3306, 0.7156], ["O", 0.3382, 0.6494, 0.961], ["Sc", 0.1794, 0.4823, 0.9408], ["O", 0.8234, 0.6058, 0.9134], ["O", 0.2616, 0.487, 0.7461], ["O", 0.5613, 0.9453, 0.8491], ["Ga", 0.4043, 0.2267, 0.796], ["O", 0.2244, 0.1338, 0.897], ["O", 0.3808, 0.3864, 0.8555], ["Ga", 0.6354, 0.5132, 0.7732], ["O", 0.3802, 0.8201, 0.9084], ["O", 0.8235, 0.8039, 0.6926], ["O", 0.8366, 0.1859, 0.6404], ["Ga", 0.9689, 0.2985, 0.89], ["O", 0.9923, 0.0572, 0.8029], ["O", 0.6619, 0.9784, 0.9153], ["Sc", 0.838, 0.5197, 0.6629], ["O", 0.0263, 0.5226, 0.9596], ["O", 0.5586, 0.6941, 0.9107], ["O", 0.9969, 0.5085, 0.6408], ["Sc", 0.9609, 0.2091, 0.8126], ["Sc", 0.5537, 0.8458, 0.8839], ["Sc", 0.761, 0.4521, 0.8239], ["O", 0.9492, 0.281, 0.7701], ["O", 0.1741, 0.0167, 0.6928], ["Sc", 0.1705, 0.6749, 0.6658], ["O", 0.0589, 0.917, 0.8552], ["Sc", 0.5046, 0.9908, 0.7197], ["O", 0.6255, 0.9897, 0.6881], ["O", 0.9817, 0.2065, 0.858], ["O", 0.343, 0.1193, 0.8321], ["Sc", 0.9422, 0.7536, 0.8814], ["O", 0.46, 0.4178, 0.7933], ["O", 0.9121, 0.4738, 0.798], ["O", 0.6498, 0.3013, 0.9593], ["O", 0.6621, 0.4779, 0.6911], ["O", 0.8533, 0.5639, 0.8594], ["O", 0.3425, 0.8452, 0.6862], ["Sc", 0.3276, 0.9925, 0.6622], ["O", 0.155, 0.3943, 0.8105], ["Sc", 0.4204, 0.5093, 0.8903], ["O", 0.8546, 0.6922, 0.9638], ["Sc", 0.7681, 0.2778, 0.7745], ["O", 0.6149, 0.2917, 0.8558], ["Sc", 0.9584, 0.6616, 0.7773], ["O", 0.1061, 0.4861, 0.8984], ["O", 0.6831, 0.8213, 0.9604], ["Sc", 0.32, 0.956, 0.9297], ["Sc", 0.9986, 0.6724, 0.9416], ["O", 0.9971, 0.1722, 0.9128], ["O", 0.7682, 0.6079, 0.8009], ["O", 0.1403, 0.3096, 0.6402], ["O", 0.8025, 0.1348, 0.9601], ["Ga", 0.8265, 0.8331, 0.6535], ["Sc", 0.4933, 0.3458, 0.6628], ["O", 0.3192, 0.1669, 0.9596], ["Sc", 0.0736, 0.9947, 0.7754], ["O", 0.4949, 0.1684, 0.6941], ["Sc", 0.1482, 0.1633, 0.6653], ["O", 0.1514, 0.5111, 0.6868], ["O", 0.7419, 0.4538, 0.7517], ["Sc", 0.0096, 0.8281, 0.7064], ["O", 0.5448, 0.4147, 0.9011], ["O", 0.4944, 0.4899, 0.641], ["O", 0.4798, 0.1441, 0.9135], ["O", 0.3873, 0.6557, 0.8626], ["O", 0.3227, 0.9791, 0.7362], ["O", 0.8281, 0.6745, 0.6395], ["Sc", 0.1103, 0.467, 0.7744], ["O", 0.2751, 0.1541, 0.7665], ["Sc", 0.6927, 0.6527, 0.9372], ["Sc", 0.216, 0.6849, 0.8826], ["Sc", 0.8466, 0.0014, 0.9352], ["O", 0.6055, 0.6226, 0.748], ["O", 0.6481, 0.1699, 0.741], ["O", 0.7602, 0.1809, 0.8129]]}, "definitions": "The barrier for holes is the channel's valence edge less the insulator's, and that for electrons is the insulator's conduction edge less the channel's. By our own rule, the glass's valence edge passes over one filled level for every 20 anions, which in oxides usually puts it 0.2 to 0.7 eV under the highest, and with nitrogen can put it further. Its conduction edge passes over up to as many empty levels that are spread over fewer than ten atoms.", "run_times": ["r²SCAN and HSE06 on the channel's crystal (4 atoms): 11 s on 16 vCPUs (Intel Xeon).", "melt, quench and vibrations of the glass with PET-MAD, 6 runs (105 atoms): 1,717 to 2,238 s each on 4 vCPUs (AMD EPYC).", "r²SCAN relaxation of the glass in the DFT code, 6 runs (105 atoms): 118 to 232 s each on 16 vCPUs (AMD EPYC, Intel Xeon).", "levels of the glass in the DFT code, once with HSE06 and twice with dielectric-dependent PBE0, 6 runs (105 atoms): 243 to 508 s each on 16 vCPUs (AMD EPYC, Intel Xeon).", "melt and quench of the insulator on the channel with PET-MAD, 10 runs (292 atoms): 1,080 to 1,748 s each on 16 vCPUs (AMD EPYC).", "r²SCAN relaxation of the stack in the DFT code, 10 runs (382 atoms): 403 to 910 s each on 16 vCPUs (AMD EPYC, Intel Xeon)."]}